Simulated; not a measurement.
{"formula": "Mg6AgAu3", "space_group": "P2_1/m", "property": "Mössbauer parameters", "of": {"nucleus": "197Au"}, "method": {"name": "r²SCAN", "program": "dft", "known_error": "Those of linear gold(I) were 11 to 38% too small, and those of square-planar gold(III) up to 1.9 mm/s off, most of all where the measured one is near zero."}, "notes": ["Spin–orbit coupling is left out, which can move the gradients at and beside Au. In our tests it moved some heavy elements' by next to nothing, and Bi's in Bi₂Se₃ by over half.", "The line was fitted to shifts from −1.47 to +2.45 mm/s, so one outside that range may be further off."], "caution": "Some of these results are doubtful; see the notes after them.", "structure": {"cell": {"a": 8.07, "b": 4.716, "c": 10.084, "beta": 107.66}, "sites": [["Mg", "2e", 0.0361, 0.25, 0.4141], ["Mg", "2e", 0.2431, 0.25, 0.9952], ["Mg", "2e", 0.3528, 0.25, 0.3135], ["Mg", "2e", 0.4159, 0.25, 0.6141], ["Mg", "2e", 0.6682, 0.25, 0.203], ["Mg", "2e", 0.8538, 0.25, 0.8209], ["Ag", "2e", 0.5473, 0.25, 0.9043], ["Au", "2e", 0.1291, 0.25, 0.7074], ["Au", "2e", 0.7205, 0.25, 0.5249], ["Au", "2e", 0.9716, 0.25, 0.1204]], "relaxed_in": "r²SCAN", "starting_structure": "a calculated one from the Alexandria database"}, "values": {"sites": {"Au1": {"isomer_shift_mm_per_s": null, "quadrupole_splitting_mm_per_s": 0.44, "Vzz_1e21_V_per_m2": 4.09, "asymmetry": 0.18, "Vzz_axis": "towards a neighbouring Mg"}, "Au2": {"isomer_shift_mm_per_s": null, "quadrupole_splitting_mm_per_s": 0.48, "Vzz_1e21_V_per_m2": 4.19, "asymmetry": 0.75, "Vzz_axis": "at 86° to its shortest bond (to Mg)"}, "Au3": {"isomer_shift_mm_per_s": null, "quadrupole_splitting_mm_per_s": -0.68, "Vzz_1e21_V_per_m2": -6.23, "asymmetry": 0.36, "Vzz_axis": "at 64° to its shortest bond (to Mg)"}}}, "ground_state": {"method": "r²SCAN", "program": "dft", "energy_above_hull_meV_per_atom": 44, "magnetic_order": "none"}, "notes_on_the_results": {"notes": ["The parameters are for atoms at rest. Velocities are for the γ ray of 77.3 keV. The splitting has the sign of eQVzz, for the ground level's tabulated quadrupole moment Q of +547 mb (Stone, IAEA, INDC(NDS)-0833, 2021). A site's number counts its element's sites in the structure's order.", "At Au1 the isomer shift comes out as +4.72 mm/s.", "At Au1, a coarser mesh of k-points changes the quadrupole splitting by 0.05 mm/s.", "At Au2 the isomer shift comes out as +4.77 mm/s.", "At Au2, a coarser mesh of k-points changes the quadrupole splitting by 0.05 mm/s.", "At Au3 the isomer shift comes out as +4.58 mm/s.", "At Au3, a coarser mesh of k-points changes the quadrupole splitting by 0.06 mm/s.", "By Löwdin's projections in the DFT code, Au1's d orbitals hold 9.84 electrons, and dxy + dx²−y² − (dxz + dyz)/2 − dz² is 0.00, with z along the axis of Vzz; Au2's d orbitals hold 9.82 electrons, and dxy + dx²−y² − (dxz + dyz)/2 − dz² is −0.01, with z along the axis of Vzz; Au3's d orbitals hold 9.83 electrons, and dxy + dx²−y² − (dxz + dyz)/2 − dz² is +0.01, with z along the axis of Vzz. These counts move charge from anions to cations, so they compare only between sites with like neighbours, and to about 0.03 electron. A positive imbalance makes Vzz more positive, but uneven p orbitals, which aren't counted, often outweigh it.", "The isomer shift is against a source in Pt, from the density at the nucleus by a straight line that is fitted to the measured shifts of 12 sites. It misses those by nearly a fifth of their range, so the shift isn't given as a value."]}, "run_times": {"this_property": ["r²SCAN single point with electric field gradients (20 atoms, 540 k-points): 34 s on 16 vCPUs (Intel Xeon).", "r²SCAN single point with electric field gradients on a coarser k-mesh as a check (20 atoms, 270 k-points): 86 s on 4 vCPUs (Intel Xeon).", "r²SCAN single point (20 atoms, 240 k-points): 25 s on 16 vCPUs (AMD EPYC).", "Together these used 21 vCPU-minutes."]}}